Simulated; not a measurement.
{"formula": "Cs3GaSe3", "space_group": "P2_1/c", "property": "orbital make-up of the electronic states", "method": {"name": "r²SCAN+rVV10, with Löwdin's projections of the states", "program": "our DFT code", "known_error": "In our tests on 61 crystals, our DFT code and VASP agreed within 0.05 eV on a centre and 1 point on a share nine times in ten, but another choice of orbitals often changes a share by 10 to 60% of itself, and typically moves a centre by 0.1 eV, or by 0.3 for an early metal's d and 0.7 for a metal's p."}, "notes": ["Our DFT code projects the states on free atoms' orbitals, made orthogonal by Löwdin's method, and our own script averages over energy, so counts and shares are approximate.", "A shell's centre is the mean energy of the middle 80% of its filled states, over all its element's atoms, and its marks are the means around their 10% and 90% points. Its count includes its share of the bonds, so a formally empty shell has one too.", "Energies are from the valence-band top, and states are counted down to −17 eV. A shell may have gaps between its marks, so its centre is a mean and needn't be a level. Weight in a distant band can pull a mark far out, and the centre too.", "The shares of the highest filled and the lowest empty state are means over any states that are degenerate with them. Those within 0.3 eV can differ, since a flatter band nearby can outweigh that state.", "The empty d shell of Cs isn't projected on, so the other atoms' shares take in part of that weight.", "These states are calculated without spin–orbit coupling, which would split Cs 5p and Se 4p.", "The remaining notes are on the crystal's structure and ground state.", "The gap in r²SCAN+rVV10 is typically 20 to 30% too narrow, by our tests."], "caution": "Some of these results are doubtful; see the notes after them.", "values": {"filled_shells": {"Cs 5p": {"electrons_per_atom": 6.0, "centre_eV": -8.13, "lower_mark_eV": -8.5, "upper_mark_eV": -7.8}, "Ga 4s": {"electrons_per_atom": 1.0, "centre_eV": -6.37, "lower_mark_eV": -12.4, "upper_mark_eV": -4.7}, "Ga 4p": {"electrons_per_atom": 1.8, "centre_eV": null, "lower_mark_eV": null, "upper_mark_eV": -1.5}, "Se 4p": {"electrons_per_atom": 5.0, "centre_eV": -1.01, "lower_mark_eV": -3.5, "upper_mark_eV": -0.2}}, "shares_within_0.3_eV_of_the_valence_band_top_percent": {"Se 4p": 95, "the rest": 5}, "shares_within_0.3_eV_of_the_conduction_band_bottom_percent": {"Ga 4s": 26, "Se 4p": 24, "Ga 4p": 3, "the rest": 46}, "shares_of_the_highest_filled_state_percent": {"Se 4p": 95, "the rest": 5}, "shares_of_the_lowest_empty_state_percent": {"Se 4p": 13, "Ga 4s": 11, "the rest": 76}}, "structure": {"cell": {"a": 8.475, "b": 13.57, "c": 11.113, "beta": 125.89}, "sites": [["Cs", "4e", 0.1198, 0.1274, 0.4903], ["Cs", "4e", 0.1434, 0.0813, 0.8838], ["Cs", "4e", 0.3719, 0.6885, 0.5846], ["Ga", "4e", 0.4299, 0.0583, 0.3392], ["Se", "4e", 0.147, 0.1608, 0.1956], ["Se", "4e", 0.3643, 0.6065, 0.8925], ["Se", "4e", 0.3896, 0.5592, 0.2632]], "relaxed_in": "r²SCAN+rVV10", "starting_structure": "a calculated one from the Materials Project"}, "ground_state": {"method": "r²SCAN+rVV10", "program": "our DFT code", "energy_above_hull_meV_per_atom": 0, "magnetic_order": "none"}, "notes_on_the_results": {"notes": ["Part of Ga 4p lies far down, among the s bands, which pull its lower mark down to −11.7 eV, and can pull its centre too, which comes out at −4.95 eV, so neither is given as a value.", "The highest energy at which Cs 5p holds most of the states is −7.75 eV, and the next band begins 2.45 eV above that.", "The rest of the states lies in shells that aren't named, such as most elements' outer s, or in no orbital, as between the atoms. At the conduction-band bottom it is so large that the named shells are a poor description. Most metals' empty p shells aren't projected on, so their neighbours' counts and shares take in part of that weight."]}, "run_times": {"this_property": ["Our DFT code, r²SCAN+rVV10 single point with density of states (28 atoms, 3×3×3 k-mesh, 168-point k-mesh for the density of states): 4.1 min on 16 vCPUs (Intel Xeon)."]}}